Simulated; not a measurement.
{"material": "amorphous ZrO₂ on GaN", "family": "amorphous insulators on GaN and silicon carbide", "design": {"channel": "GaN", "host": "Zr", "guest": null, "share": 0.3, "nitrogen": 0}, "what": "one periodic stack of amorphous ZrO₂ and GaN(0001), with two interfaces", "formula": "Ga120Zr35H18N120O79", "method": "Quenched from the melt with the learned potential PET-MAD, and partly relaxed in r²SCAN with the channel's inner planes held. The barriers use this stack's line-up, HSE06 edges for the channel, and dielectric-dependent PBE0 edges for the vibrating glass. The channel is two mirrored halves, whose backs are capped with hydrogen and face each other across a gap.", "check_against_measurements": {"summary": "Barriers for holes were compared with 18 photoemission values from three groups, mostly of simple oxides on GaN. A change of insulator within one group's values was 0.63 eV off, against 1.03 eV for predicting no change, but among the metal oxides alone it was hardly better than predicting no change. Barriers for electrons failed the same check (1.6 eV off, no better than no change), and oxynitrides, the interface's own dipole and the other properties are unchecked.", "properties": {"barrier for holes": {"bar": "missed, with an error in a change of 0.63 eV, where 0.5 was allowed and predicting no change gives 1.03", "least_change_taken_as_resolved": "0.65 eV"}}, "failed": {"barrier for electrons": "an error in a change of 1.63 eV, against a bar of 0.50 and 1.60 for predicting no change"}}, "known_limit": "Against 12 measured cases on GaN and SiC, ten of this method's conduction edges were within about 0.8 eV, as often high as low. MgO's was about 3 eV too low, and that of an oxide of Al and Ti 1.5 eV too high. So a change in the barrier for electrons between insulators was no better than predicting none.", "caveats": ["By our own rule, a cell is partly crystallised if its cations' strongest Bragg peak is over half a perfect crystal's. Glassy ones have 0.15 to 0.4 of it, and some lie between.", "The hybrid's gaps of these glasses can miss those of real films by about 2 eV either way. Silica's is 9.9 eV against a measured 8.9 (Afanas'ev and Stesmans, 2000), and MgO's barriers on GaN are 2.3 eV for holes and 0.1 for electrons, against a measured 1.2 and 2.8 (Supardan and colleagues, 2019)."], "against_photoemission": "In this design's mean, the insulator's conduction edge over the channel's valence edge is 0.40 eV below one group's measured value, and the barrier for holes is 0.75 eV above one group's measured value.", "quench_ps": 13.8, "partly_crystallised": false, "strongest_bragg_peak_of_the_cations": 0.423, "barriers_ev": {"electrons": 1.036, "holes": 1.257}, "r2scan_gap_at_one_k_point_ev": 2.382, "largest_force_left_ev_angstrom": 0.033, "structure_from_learned_potential": {"lattice_angstrom": [[9.567, 5.524, 0.0], [-9.567, 5.524, 0.0], [0.0, 0.0, 44.416]], "sites_fractional": [["Ga", 0.9987, 0.5039, 0.6311], ["Ga", 0.1621, 0.8355, 0.6307], ["Ga", 0.998, 0.0044, 0.6303], ["Ga", 0.1642, 0.3344, 0.6303], ["Ga", 0.3302, 0.6689, 0.6304], ["Ga", 0.3322, 0.1705, 0.6316], ["Ga", 0.5011, 0.5036, 0.6301], ["Ga", 0.6644, 0.8383, 0.6317], ["Ga", 0.4965, 0.0049, 0.6325], ["Ga", 0.6656, 0.3388, 0.6335], ["Ga", 0.8308, 0.6704, 0.6317], ["Ga", 0.833, 0.1715, 0.6328], ["N", 0.1642, 0.6696, 0.6166], ["N", 0.3295, 0.0012, 0.6173], ["N", 0.1658, 0.1691, 0.6166], ["N", 0.3323, 0.502, 0.6169], ["N", 0.4954, 0.8369, 0.6173], ["N", 0.5007, 0.3368, 0.617], ["N", 0.6661, 0.6723, 0.617], ["N", 0.8322, 0.0054, 0.617], ["N", 0.666, 0.1716, 0.6181], ["N", 0.8316, 0.5039, 0.6177], ["N", 0.9963, 0.8362, 0.6168], ["N", 0.9987, 0.337, 0.6173], ["Ga", 0.1662, 0.6669, 0.573], ["Ga", 0.3332, 0.0001, 0.5734], ["Ga", 0.167, 0.1668, 0.573], ["Ga", 0.3333, 0.5001, 0.573], ["Ga", 0.4996, 0.8342, 0.5735], ["Ga", 0.5006, 0.3336, 0.5733], ["Ga", 0.667, 0.6678, 0.5732], ["Ga", 0.8331, 0.0009, 0.5733], ["Ga", 0.6668, 0.1675, 0.574], ["Ga", 0.8326, 0.5001, 0.5736], ["Ga", 0.9994, 0.8335, 0.5731], ["Ga", 0.9994, 0.3334, 0.5733], ["N", 0.0, 0.5, 0.5588], ["N", 0.1667, 0.8333, 0.5588], ["N", 0.0, 0.0, 0.5588], ["N", 0.1667, 0.3333, 0.5588], ["N", 0.3333, 0.6667, 0.5588], ["N", 0.3333, 0.1667, 0.5588], ["N", 0.5, 0.5, 0.5588], ["N", 0.6667, 0.8333, 0.5588], ["N", 0.5, 0.0, 0.5588], ["N", 0.6667, 0.3333, 0.5588], ["N", 0.8333, 0.6667, 0.5588], ["N", 0.8333, 0.1667, 0.5588], ["Ga", 0.0, 0.5, 0.5148], ["Ga", 0.1667, 0.8333, 0.5148], ["Ga", 0.0, 0.0, 0.5148], ["Ga", 0.1667, 0.3333, 0.5148], ["Ga", 0.3333, 0.6667, 0.5148], ["Ga", 0.3333, 0.1667, 0.5148], ["Ga", 0.5, 0.5, 0.5148], ["Ga", 0.6667, 0.8333, 0.5148], ["Ga", 0.5, 0.0, 0.5148], ["Ga", 0.6667, 0.3333, 0.5148], ["Ga", 0.8333, 0.6667, 0.5148], ["Ga", 0.8333, 0.1667, 0.5148], ["N", 0.1667, 0.6667, 0.5003], ["N", 0.3333, 1.0, 0.5003], ["N", 0.1667, 0.1667, 0.5003], ["N", 0.3333, 0.5, 0.5003], ["N", 0.5, 0.8333, 0.5003], ["N", 0.5, 0.3333, 0.5003], ["N", 0.6667, 0.6667, 0.5003], ["N", 0.8333, 1.0, 0.5003], ["N", 0.6667, 0.1667, 0.5003], ["N", 0.8333, 0.5, 0.5003], ["N", 0.0, 0.8333, 0.5003], ["N", 1.0, 0.3333, 0.5003], ["Ga", 0.1667, 0.6667, 0.4563], ["Ga", 0.3333, 1.0, 0.4563], ["Ga", 0.1667, 0.1667, 0.4563], ["Ga", 0.3333, 0.5, 0.4563], ["Ga", 0.5, 0.8333, 0.4563], ["Ga", 0.5, 0.3333, 0.4563], ["Ga", 0.6667, 0.6667, 0.4563], ["Ga", 0.8333, 1.0, 0.4563], ["Ga", 0.6667, 0.1667, 0.4563], ["Ga", 0.8333, 0.5, 0.4563], ["Ga", 0.0, 0.8333, 0.4563], ["Ga", 1.0, 0.3333, 0.4563], ["N", 0.0, 0.5, 0.4419], ["N", 0.1667, 0.8333, 0.4419], ["N", 0.0, 0.0, 0.4419], ["N", 0.1667, 0.3333, 0.4419], ["N", 0.3333, 0.6667, 0.4419], ["N", 0.3333, 0.1667, 0.4419], ["N", 0.5, 0.5, 0.4419], ["N", 0.6667, 0.8333, 0.4419], ["N", 0.5, 0.0, 0.4419], ["N", 0.6667, 0.3333, 0.4419], ["N", 0.8333, 0.6667, 0.4419], ["N", 0.8333, 0.1667, 0.4419], ["Ga", 0.0, 0.5, 0.3978], ["Ga", 0.1667, 0.8333, 0.3978], ["Ga", 0.0, 0.0, 0.3978], ["Ga", 0.1667, 0.3333, 0.3978], ["Ga", 0.3333, 0.6667, 0.3978], ["Ga", 0.3333, 0.1667, 0.3978], ["Ga", 0.5, 0.5, 0.3978], ["Ga", 0.6667, 0.8333, 0.3978], ["Ga", 0.5, 0.0, 0.3978], ["Ga", 0.6667, 0.3333, 0.3978], ["Ga", 0.8333, 0.6667, 0.3978], ["Ga", 0.8333, 0.1667, 0.3978], ["N", 0.1667, 0.6667, 0.3834], ["N", 0.3333, 1.0, 0.3834], ["N", 0.1667, 0.1667, 0.3834], ["N", 0.3333, 0.5, 0.3834], ["N", 0.5, 0.8333, 0.3834], ["N", 0.5, 0.3333, 0.3834], ["N", 0.6667, 0.6667, 0.3834], ["N", 0.8333, 1.0, 0.3834], ["N", 0.6667, 0.1667, 0.3834], ["N", 0.8333, 0.5, 0.3834], ["N", 0.0, 0.8333, 0.3834], ["N", 1.0, 0.3333, 0.3834], ["H", 0.3333, 1.0, 0.3604], ["H", 0.1667, 0.1667, 0.3604], ["H", 0.3333, 0.5, 0.3604], ["H", 0.5, 0.8333, 0.3604], ["H", 0.6667, 0.6667, 0.3604], ["H", 0.6667, 0.1667, 0.3604], ["H", 0.8333, 0.5, 0.3604], ["H", 0.0, 0.8333, 0.3604], ["H", 1.0, 0.3333, 0.3604], ["Ga", 0.009, 0.4974, 0.9986], ["Ga", 0.1703, 0.8301, 0.9995], ["Ga", 0.0046, 0.9981, 0.001], ["Ga", 0.1706, 0.3326, 0.0024], ["Ga", 0.3379, 0.6627, 0.9995], ["Ga", 0.3371, 0.1628, 0.0013], ["Ga", 0.5035, 0.4948, 0.9994], ["Ga", 0.6708, 0.8303, 0.9993], ["Ga", 0.5019, 0.9975, 0.0019], ["Ga", 0.6752, 0.3319, 0.9995], ["Ga", 0.8374, 0.6661, 0.0001], ["Ga", 0.8339, 0.1611, 0.9998], ["N", 0.171, 0.6641, 0.0139], ["N", 0.3353, 0.996, 0.0153], ["N", 0.1705, 0.1646, 0.0151], ["N", 0.3392, 0.4976, 0.0151], ["N", 0.5043, 0.8308, 0.0139], ["N", 0.5058, 0.3283, 0.0144], ["N", 0.669, 0.6646, 0.0142], ["N", 0.8364, 0.9973, 0.0144], ["N", 0.6698, 0.1643, 0.0146], ["N", 0.8418, 0.5007, 0.0136], ["N", 0.0046, 0.8314, 0.0144], ["N", 0.9998, 0.3277, 0.0145], ["Ga", 0.1671, 0.6662, 0.0579], ["Ga", 0.3332, 0.9993, 0.0588], ["Ga", 0.1671, 0.1663, 0.0588], ["Ga", 0.3348, 0.5002, 0.0586], ["Ga", 0.5006, 0.8325, 0.0582], ["Ga", 0.501, 0.3329, 0.0582], ["Ga", 0.6668, 0.6665, 0.0581], ["Ga", 0.8335, 0.9997, 0.0583], ["Ga", 0.6673, 0.1669, 0.0585], ["Ga", 0.8349, 0.5003, 0.0579], ["Ga", 0.0008, 0.8329, 0.0583], ["Ga", 0.9995, 0.3327, 0.0584], ["N", 0.0, 0.5, 0.0729], ["N", 0.1667, 0.8333, 0.0729], ["N", 0.0, 0.0, 0.0729], ["N", 0.1667, 0.3333, 0.0729], ["N", 0.3333, 0.6667, 0.0729], ["N", 0.3333, 0.1667, 0.0729], ["N", 0.5, 0.5, 0.0729], ["N", 0.6667, 0.8333, 0.0729], ["N", 0.5, 0.0, 0.0729], ["N", 0.6667, 0.3333, 0.0729], ["N", 0.8333, 0.6667, 0.0729], ["N", 0.8333, 0.1667, 0.0729], ["Ga", 0.0, 0.5, 0.1169], ["Ga", 0.1667, 0.8333, 0.1169], ["Ga", 0.0, 0.0, 0.1169], ["Ga", 0.1667, 0.3333, 0.1169], ["Ga", 0.3333, 0.6667, 0.1169], ["Ga", 0.3333, 0.1667, 0.1169], ["Ga", 0.5, 0.5, 0.1169], ["Ga", 0.6667, 0.8333, 0.1169], ["Ga", 0.5, 0.0, 0.1169], ["Ga", 0.6667, 0.3333, 0.1169], ["Ga", 0.8333, 0.6667, 0.1169], ["Ga", 0.8333, 0.1667, 0.1169], ["N", 0.1667, 0.6667, 0.1314], ["N", 0.3333, 1.0, 0.1314], ["N", 0.1667, 0.1667, 0.1314], ["N", 0.3333, 0.5, 0.1314], ["N", 0.5, 0.8333, 0.1314], ["N", 0.5, 0.3333, 0.1314], ["N", 0.6667, 0.6667, 0.1314], ["N", 0.8333, 1.0, 0.1314], ["N", 0.6667, 0.1667, 0.1314], ["N", 0.8333, 0.5, 0.1314], ["N", 0.0, 0.8333, 0.1314], ["N", 1.0, 0.3333, 0.1314], ["Ga", 0.1667, 0.6667, 0.1754], ["Ga", 0.3333, 1.0, 0.1754], ["Ga", 0.1667, 0.1667, 0.1754], ["Ga", 0.3333, 0.5, 0.1754], ["Ga", 0.5, 0.8333, 0.1754], ["Ga", 0.5, 0.3333, 0.1754], ["Ga", 0.6667, 0.6667, 0.1754], ["Ga", 0.8333, 1.0, 0.1754], ["Ga", 0.6667, 0.1667, 0.1754], ["Ga", 0.8333, 0.5, 0.1754], ["Ga", 0.0, 0.8333, 0.1754], ["Ga", 1.0, 0.3333, 0.1754], ["N", 0.0, 0.5, 0.1898], ["N", 0.1667, 0.8333, 0.1898], ["N", 0.0, 0.0, 0.1898], ["N", 0.1667, 0.3333, 0.1898], ["N", 0.3333, 0.6667, 0.1898], ["N", 0.3333, 0.1667, 0.1898], ["N", 0.5, 0.5, 0.1898], ["N", 0.6667, 0.8333, 0.1898], ["N", 0.5, 0.0, 0.1898], ["N", 0.6667, 0.3333, 0.1898], ["N", 0.8333, 0.6667, 0.1898], ["N", 0.8333, 0.1667, 0.1898], ["Ga", 0.0, 0.5, 0.2339], ["Ga", 0.1667, 0.8333, 0.2339], ["Ga", 0.0, 0.0, 0.2339], ["Ga", 0.1667, 0.3333, 0.2339], ["Ga", 0.3333, 0.6667, 0.2339], ["Ga", 0.3333, 0.1667, 0.2339], ["Ga", 0.5, 0.5, 0.2339], ["Ga", 0.6667, 0.8333, 0.2339], ["Ga", 0.5, 0.0, 0.2339], ["Ga", 0.6667, 0.3333, 0.2339], ["Ga", 0.8333, 0.6667, 0.2339], ["Ga", 0.8333, 0.1667, 0.2339], ["N", 0.1667, 0.6667, 0.2483], ["N", 0.3333, 1.0, 0.2483], ["N", 0.1667, 0.1667, 0.2483], ["N", 0.3333, 0.5, 0.2483], ["N", 0.5, 0.8333, 0.2483], ["N", 0.5, 0.3333, 0.2483], ["N", 0.6667, 0.6667, 0.2483], ["N", 0.8333, 1.0, 0.2483], ["N", 0.6667, 0.1667, 0.2483], ["N", 0.8333, 0.5, 0.2483], ["N", 0.0, 0.8333, 0.2483], ["N", 1.0, 0.3333, 0.2483], ["H", 0.3333, 1.0, 0.2713], ["H", 0.1667, 0.1667, 0.2713], ["H", 0.3333, 0.5, 0.2713], ["H", 0.5, 0.8333, 0.2713], ["H", 0.6667, 0.6667, 0.2713], ["H", 0.6667, 0.1667, 0.2713], ["H", 0.8333, 0.5, 0.2713], ["H", 0.0, 0.8333, 0.2713], ["H", 1.0, 0.3333, 0.2713], ["O", 0.0375, 0.4708, 0.9578], ["Zr", 0.1092, 0.4277, 0.7584], ["Zr", 0.6017, 0.8766, 0.8167], ["O", 0.8324, 0.6782, 0.9584], ["Zr", 0.8554, 0.226, 0.8078], ["O", 0.2981, 0.6406, 0.672], ["Zr", 0.6495, 0.9881, 0.9331], ["O", 0.8246, 0.0327, 0.7233], ["O", 0.8244, 0.6842, 0.6738], ["O", 0.4371, 0.6697, 0.9008], ["O", 0.1643, 0.5975, 0.9021], ["O", 0.0828, 0.8233, 0.8429], ["O", 0.6939, 0.855, 0.9569], ["Zr", 0.6525, 0.0043, 0.6985], ["Zr", 0.5903, 0.1151, 0.8638], ["O", 0.182, 0.3305, 0.9608], ["O", 0.522, 0.3688, 0.7237], ["O", 0.9751, 0.9906, 0.8479], ["Zr", 0.6667, 0.4757, 0.9332], ["O", 0.6987, 0.6488, 0.9086], ["O", 0.0426, 0.2625, 0.7874], ["Zr", 0.6654, 0.5663, 0.7066], ["O", 0.9705, 0.7921, 0.9005], ["Zr", 0.8588, 0.8373, 0.9315], ["O", 0.0079, 0.0014, 0.9589], ["O", 0.7928, 0.5073, 0.728], ["O", 0.226, 0.3279, 0.7283], ["O", 0.8422, 0.5994, 0.8514], ["O", 0.8065, 0.7609, 0.7288], ["Zr", 0.1232, 0.9704, 0.8762], ["O", 0.9971, 0.5114, 0.6732], ["O", 0.5079, 0.4123, 0.7964], ["Zr", 0.3796, 0.3256, 0.7573], ["O", 0.4523, 0.927, 0.8431], ["O", 0.3433, 0.6404, 0.9591], ["O", 0.6342, 0.7694, 0.7781], ["O", 0.1335, 0.6047, 0.781], ["O", 0.3512, 0.1803, 0.6719], ["O", 0.5042, 0.0326, 0.6739], ["Zr", 0.2378, 0.5018, 0.9292], ["O", 0.7418, 0.9094, 0.8992], ["O", 0.1299, 0.8117, 0.6723], ["Zr", 0.482, 0.1856, 0.7019], ["O", 0.8921, 0.3844, 0.7778], ["O", 0.23, 0.1731, 0.7836], ["O", 0.7424, 0.1587, 0.8994], ["O", 0.2223, 0.8516, 0.8931], ["O", 0.2911, 0.3561, 0.9071], ["O", 0.2444, 0.1323, 0.8485], ["Zr", 0.4493, 0.7094, 0.7536], ["O", 0.3402, 0.1237, 0.7374], ["Zr", 0.4178, 0.5146, 0.8181], ["Zr", 0.1802, 0.1793, 0.9357], ["Zr", 0.9027, 0.7787, 0.822], ["O", 0.4115, 0.7817, 0.7928], ["Zr", 0.392, 0.299, 0.8752], ["O", 0.805, 0.1485, 0.9573], ["O", 0.5458, 0.4998, 0.8547], ["O", 0.7505, 0.0349, 0.7872], ["O", 0.8437, 0.1864, 0.6747], ["O", 0.0405, 0.7714, 0.7876], ["O", 0.3152, 0.1356, 0.9596], ["O", 0.1918, 0.8396, 0.9582], ["Zr", 0.3428, 0.7603, 0.8773], ["O", 0.7214, 0.0534, 0.8446], ["O", 0.5036, 0.587, 0.7269], ["O", 0.5158, 0.8732, 0.7289], ["Zr", 0.9835, 0.8477, 0.6993], ["Zr", 0.152, 0.6678, 0.6989], ["O", 0.5256, 0.4718, 0.9597], ["Zr", 0.8222, 0.9211, 0.7579], ["Zr", 0.6112, 0.702, 0.8773], ["Zr", 0.8406, 0.3627, 0.705], ["O", 0.8665, 0.4881, 0.9064], ["O", 0.0194, 0.5289, 0.7291], ["Zr", 0.1707, 0.9784, 0.7638], ["O", 0.4596, 0.6917, 0.8438], ["O", 0.6735, 0.3587, 0.6755], ["Zr", 0.029, 0.1707, 0.7038], ["O", 0.5047, 0.5188, 0.6719], ["O", 0.4855, 0.9626, 0.9019], ["O", 0.6564, 0.8665, 0.6714], ["O", 0.2702, 0.3626, 0.8387], ["O", 0.3235, 0.4881, 0.777], ["O", 0.0242, 0.0538, 0.904], ["O", 0.7868, 0.5828, 0.7957], ["Zr", 0.332, 0.9785, 0.9332], ["O", 0.2673, 0.5949, 0.7271], ["O", 0.0031, 0.01, 0.6724], ["Zr", 0.3336, 0.4935, 0.6955], ["Zr", 0.9018, 0.1188, 0.8802], ["O", 0.7223, 0.3507, 0.9583], ["Zr", 0.2243, 0.7756, 0.8085], ["Zr", 0.6755, 0.4359, 0.8297], ["O", 0.1799, 0.6637, 0.8479], ["Zr", 0.112, 0.1643, 0.8207], ["O", 0.6662, 0.1903, 0.7193], ["O", 0.2851, 0.1071, 0.9046], ["O", 0.0114, 0.2898, 0.908], ["O", 0.754, 0.303, 0.8337], ["O", 0.9717, 0.9554, 0.7893], ["O", 0.0412, 0.0157, 0.7302], ["Zr", 0.9314, 0.5819, 0.7652], ["O", 0.3022, 0.9615, 0.7898], ["O", 0.1675, 0.3282, 0.6723], ["O", 0.5485, 0.3321, 0.9036], ["O", 0.9852, 0.2327, 0.8425], ["Zr", 0.0178, 0.649, 0.8819], ["O", 0.5002, 0.9978, 0.9593], ["O", 0.5162, 0.2384, 0.8489], ["Zr", 0.8825, 0.341, 0.931], ["O", 0.7184, 0.7863, 0.8364], ["O", 0.9771, 0.2989, 0.7246], ["O", 0.0998, 0.7987, 0.729]]}, "structure_after_r2scan": {"lattice_angstrom": [[9.567, 5.524, 0.0], [-9.567, 5.524, 0.0], [0.0, 0.0, 44.416]], "sites_fractional": [["Ga", 0.9979, 0.5022, 0.6309], ["Ga", 0.162, 0.8345, 0.6311], ["Ga", 0.9977, 0.0031, 0.6305], ["Ga", 0.1638, 0.3328, 0.6303], ["Ga", 0.3301, 0.6674, 0.6303], ["Ga", 0.3324, 0.1694, 0.6319], ["Ga", 0.5011, 0.5021, 0.6302], ["Ga", 0.6641, 0.8373, 0.6316], ["Ga", 0.496, 0.0035, 0.6326], ["Ga", 0.6652, 0.3373, 0.6337], ["Ga", 0.8302, 0.669, 0.6318], ["Ga", 0.8325, 0.1704, 0.6327], ["N", 0.1638, 0.6687, 0.6168], ["N", 0.3292, 0.0003, 0.6175], ["N", 0.1659, 0.1678, 0.6168], ["N", 0.3322, 0.5006, 0.617], ["N", 0.4951, 0.8359, 0.6174], ["N", 0.5006, 0.3356, 0.6171], ["N", 0.6658, 0.671, 0.6171], ["N", 0.8323, 0.0046, 0.6171], ["N", 0.6653, 0.1703, 0.6182], ["N", 0.831, 0.5027, 0.6177], ["N", 0.9962, 0.835, 0.6171], ["N", 0.9985, 0.3359, 0.6172], ["Ga", 0.1663, 0.667, 0.573], ["Ga", 0.3331, 1.0, 0.5736], ["Ga", 0.167, 0.1666, 0.5731], ["Ga", 0.3333, 0.5, 0.573], ["Ga", 0.4995, 0.8342, 0.5735], ["Ga", 0.5006, 0.3334, 0.5734], ["Ga", 0.667, 0.6677, 0.5732], ["Ga", 0.8332, 0.001, 0.5734], ["Ga", 0.6666, 0.1674, 0.5741], ["Ga", 0.8324, 0.5, 0.5736], ["Ga", 0.9994, 0.8334, 0.5732], ["Ga", 0.9994, 0.3333, 0.5733], ["N", 0.0, 0.5, 0.5588], ["N", 0.1667, 0.8333, 0.5588], ["N", 0.0, 0.0, 0.5588], ["N", 0.1667, 0.3333, 0.5588], ["N", 0.3333, 0.6667, 0.5588], ["N", 0.3333, 0.1667, 0.5588], ["N", 0.5, 0.5, 0.5588], ["N", 0.6667, 0.8333, 0.5588], ["N", 0.5, 0.0, 0.5588], ["N", 0.6667, 0.3333, 0.5588], ["N", 0.8333, 0.6667, 0.5588], ["N", 0.8333, 0.1667, 0.5588], ["Ga", 0.0, 0.5, 0.5148], ["Ga", 0.1667, 0.8333, 0.5148], ["Ga", 0.0, 0.0, 0.5148], ["Ga", 0.1667, 0.3333, 0.5148], ["Ga", 0.3333, 0.6667, 0.5148], ["Ga", 0.3333, 0.1667, 0.5148], ["Ga", 0.5, 0.5, 0.5148], ["Ga", 0.6667, 0.8333, 0.5148], ["Ga", 0.5, 0.0, 0.5148], ["Ga", 0.6667, 0.3333, 0.5148], ["Ga", 0.8333, 0.6667, 0.5148], ["Ga", 0.8333, 0.1667, 0.5148], ["N", 0.1667, 0.6667, 0.5003], ["N", 0.3333, 1.0, 0.5003], ["N", 0.1667, 0.1667, 0.5003], ["N", 0.3333, 0.5, 0.5003], ["N", 0.5, 0.8333, 0.5003], ["N", 0.5, 0.3333, 0.5003], ["N", 0.6667, 0.6667, 0.5003], ["N", 0.8333, 1.0, 0.5003], ["N", 0.6667, 0.1667, 0.5003], ["N", 0.8333, 0.5, 0.5003], ["N", 0.0, 0.8333, 0.5003], ["N", 1.0, 0.3333, 0.5003], ["Ga", 0.1667, 0.6667, 0.4563], ["Ga", 0.3333, 1.0, 0.4563], ["Ga", 0.1667, 0.1667, 0.4563], ["Ga", 0.3333, 0.5, 0.4563], ["Ga", 0.5, 0.8333, 0.4563], ["Ga", 0.5, 0.3333, 0.4563], ["Ga", 0.6667, 0.6667, 0.4563], ["Ga", 0.8333, 1.0, 0.4563], ["Ga", 0.6667, 0.1667, 0.4563], ["Ga", 0.8333, 0.5, 0.4563], ["Ga", 0.0, 0.8333, 0.4563], ["Ga", 1.0, 0.3333, 0.4563], ["N", 0.0, 0.5, 0.4419], ["N", 0.1667, 0.8333, 0.4419], ["N", 0.0, 0.0, 0.4419], ["N", 0.1667, 0.3333, 0.4419], ["N", 0.3333, 0.6667, 0.4419], ["N", 0.3333, 0.1667, 0.4419], ["N", 0.5, 0.5, 0.4419], ["N", 0.6667, 0.8333, 0.4419], ["N", 0.5, 0.0, 0.4419], ["N", 0.6667, 0.3333, 0.4419], ["N", 0.8333, 0.6667, 0.4419], ["N", 0.8333, 0.1667, 0.4419], ["Ga", 0.0, 0.5, 0.3978], ["Ga", 0.1667, 0.8333, 0.3978], ["Ga", 0.0, 0.0, 0.3978], ["Ga", 0.1667, 0.3333, 0.3978], ["Ga", 0.3333, 0.6667, 0.3978], ["Ga", 0.3333, 0.1667, 0.3978], ["Ga", 0.5, 0.5, 0.3978], ["Ga", 0.6667, 0.8333, 0.3978], ["Ga", 0.5, 0.0, 0.3978], ["Ga", 0.6667, 0.3333, 0.3978], ["Ga", 0.8333, 0.6667, 0.3978], ["Ga", 0.8333, 0.1667, 0.3978], ["N", 0.1667, 0.6667, 0.3834], ["N", 0.3333, 1.0, 0.3834], ["N", 0.1667, 0.1667, 0.3834], ["N", 0.3333, 0.5, 0.3834], ["N", 0.5, 0.8333, 0.3834], ["N", 0.5, 0.3333, 0.3834], ["N", 0.6667, 0.6667, 0.3834], ["N", 0.8333, 1.0, 0.3834], ["N", 0.6667, 0.1667, 0.3834], ["N", 0.8333, 0.5, 0.3834], ["N", 0.0, 0.8333, 0.3834], ["N", 1.0, 0.3333, 0.3834], ["H", 0.3333, 1.0, 0.3604], ["H", 0.1667, 0.1667, 0.3604], ["H", 0.3333, 0.5, 0.3604], ["H", 0.5, 0.8333, 0.3604], ["H", 0.6667, 0.6667, 0.3604], ["H", 0.6667, 0.1667, 0.3604], ["H", 0.8333, 0.5, 0.3604], ["H", 0.0, 0.8333, 0.3604], ["H", 1.0, 0.3333, 0.3604], ["Ga", 0.0063, 0.4973, 0.9983], ["Ga", 0.1681, 0.8302, 0.9996], ["Ga", 0.0021, 0.9979, 0.0015], ["Ga", 0.1685, 0.3329, 0.0024], ["Ga", 0.3353, 0.6624, 0.9994], ["Ga", 0.3349, 0.1631, 0.0013], ["Ga", 0.5018, 0.4962, 0.0], ["Ga", 0.6685, 0.8312, 0.9994], ["Ga", 0.4994, 0.998, 0.0016], ["Ga", 0.6727, 0.3326, 0.9996], ["Ga", 0.8355, 0.6672, 0.0001], ["Ga", 0.8314, 0.1617, 0.9995], ["N", 0.1688, 0.6638, 0.0138], ["N", 0.3335, 0.9963, 0.0153], ["N", 0.1688, 0.1652, 0.0152], ["N", 0.3369, 0.4979, 0.0152], ["N", 0.5018, 0.8311, 0.0138], ["N", 0.5039, 0.3287, 0.0144], ["N", 0.6678, 0.6662, 0.0145], ["N", 0.8342, 0.9983, 0.0144], ["N", 0.6675, 0.1645, 0.0145], ["N", 0.8401, 0.5014, 0.0135], ["N", 0.003, 0.8316, 0.0146], ["N", 0.9977, 0.328, 0.0144], ["Ga", 0.1667, 0.6661, 0.0579], ["Ga", 0.3331, 0.9994, 0.0588], ["Ga", 0.167, 0.1665, 0.0589], ["Ga", 0.3344, 0.5003, 0.0586], ["Ga", 0.5002, 0.8326, 0.0581], ["Ga", 0.5008, 0.3328, 0.0583], ["Ga", 0.6668, 0.6669, 0.0582], ["Ga", 0.8331, 0.0, 0.0583], ["Ga", 0.6669, 0.1669, 0.0584], ["Ga", 0.8348, 0.5005, 0.0578], ["Ga", 0.0005, 0.8328, 0.0584], ["Ga", 0.9991, 0.3327, 0.0583], ["N", 0.0, 0.5, 0.0729], ["N", 0.1667, 0.8333, 0.0729], ["N", 0.0, 0.0, 0.0729], ["N", 0.1667, 0.3333, 0.0729], ["N", 0.3333, 0.6667, 0.0729], ["N", 0.3333, 0.1667, 0.0729], ["N", 0.5, 0.5, 0.0729], ["N", 0.6667, 0.8333, 0.0729], ["N", 0.5, 0.0, 0.0729], ["N", 0.6667, 0.3333, 0.0729], ["N", 0.8333, 0.6667, 0.0729], ["N", 0.8333, 0.1667, 0.0729], ["Ga", 0.0, 0.5, 0.1169], ["Ga", 0.1667, 0.8333, 0.1169], ["Ga", 0.0, 0.0, 0.1169], ["Ga", 0.1667, 0.3333, 0.1169], ["Ga", 0.3333, 0.6667, 0.1169], ["Ga", 0.3333, 0.1667, 0.1169], ["Ga", 0.5, 0.5, 0.1169], ["Ga", 0.6667, 0.8333, 0.1169], ["Ga", 0.5, 0.0, 0.1169], ["Ga", 0.6667, 0.3333, 0.1169], ["Ga", 0.8333, 0.6667, 0.1169], ["Ga", 0.8333, 0.1667, 0.1169], ["N", 0.1667, 0.6667, 0.1314], ["N", 0.3333, 1.0, 0.1314], ["N", 0.1667, 0.1667, 0.1314], ["N", 0.3333, 0.5, 0.1314], ["N", 0.5, 0.8333, 0.1314], ["N", 0.5, 0.3333, 0.1314], ["N", 0.6667, 0.6667, 0.1314], ["N", 0.8333, 1.0, 0.1314], ["N", 0.6667, 0.1667, 0.1314], ["N", 0.8333, 0.5, 0.1314], ["N", 0.0, 0.8333, 0.1314], ["N", 1.0, 0.3333, 0.1314], ["Ga", 0.1667, 0.6667, 0.1754], ["Ga", 0.3333, 1.0, 0.1754], ["Ga", 0.1667, 0.1667, 0.1754], ["Ga", 0.3333, 0.5, 0.1754], ["Ga", 0.5, 0.8333, 0.1754], ["Ga", 0.5, 0.3333, 0.1754], ["Ga", 0.6667, 0.6667, 0.1754], ["Ga", 0.8333, 1.0, 0.1754], ["Ga", 0.6667, 0.1667, 0.1754], ["Ga", 0.8333, 0.5, 0.1754], ["Ga", 0.0, 0.8333, 0.1754], ["Ga", 1.0, 0.3333, 0.1754], ["N", 0.0, 0.5, 0.1898], ["N", 0.1667, 0.8333, 0.1898], ["N", 0.0, 0.0, 0.1898], ["N", 0.1667, 0.3333, 0.1898], ["N", 0.3333, 0.6667, 0.1898], ["N", 0.3333, 0.1667, 0.1898], ["N", 0.5, 0.5, 0.1898], ["N", 0.6667, 0.8333, 0.1898], ["N", 0.5, 0.0, 0.1898], ["N", 0.6667, 0.3333, 0.1898], ["N", 0.8333, 0.6667, 0.1898], ["N", 0.8333, 0.1667, 0.1898], ["Ga", 0.0, 0.5, 0.2339], ["Ga", 0.1667, 0.8333, 0.2339], ["Ga", 0.0, 0.0, 0.2339], ["Ga", 0.1667, 0.3333, 0.2339], ["Ga", 0.3333, 0.6667, 0.2339], ["Ga", 0.3333, 0.1667, 0.2339], ["Ga", 0.5, 0.5, 0.2339], ["Ga", 0.6667, 0.8333, 0.2339], ["Ga", 0.5, 0.0, 0.2339], ["Ga", 0.6667, 0.3333, 0.2339], ["Ga", 0.8333, 0.6667, 0.2339], ["Ga", 0.8333, 0.1667, 0.2339], ["N", 0.1667, 0.6667, 0.2483], ["N", 0.3333, 1.0, 0.2483], ["N", 0.1667, 0.1667, 0.2483], ["N", 0.3333, 0.5, 0.2483], ["N", 0.5, 0.8333, 0.2483], ["N", 0.5, 0.3333, 0.2483], ["N", 0.6667, 0.6667, 0.2483], ["N", 0.8333, 1.0, 0.2483], ["N", 0.6667, 0.1667, 0.2483], ["N", 0.8333, 0.5, 0.2483], ["N", 0.0, 0.8333, 0.2483], ["N", 1.0, 0.3333, 0.2483], ["H", 0.3333, 1.0, 0.2713], ["H", 0.1667, 0.1667, 0.2713], ["H", 0.3333, 0.5, 0.2713], ["H", 0.5, 0.8333, 0.2713], ["H", 0.6667, 0.6667, 0.2713], ["H", 0.6667, 0.1667, 0.2713], ["H", 0.8333, 0.5, 0.2713], ["H", 0.0, 0.8333, 0.2713], ["H", 1.0, 0.3333, 0.2713], ["O", 0.0281, 0.4675, 0.9575], ["Zr", 0.1088, 0.4254, 0.7581], ["Zr", 0.6018, 0.8722, 0.816], ["O", 0.8275, 0.6818, 0.9588], ["Zr", 0.8502, 0.2247, 0.8061], ["O", 0.2981, 0.637, 0.6718], ["Zr", 0.6423, 0.9879, 0.9328], ["O", 0.8255, 0.0293, 0.7225], ["O", 0.8236, 0.6806, 0.6739], ["O", 0.4266, 0.6646, 0.9006], ["O", 0.1557, 0.5971, 0.9016], ["O", 0.0651, 0.8191, 0.8446], ["O", 0.688, 0.8571, 0.9572], ["Zr", 0.6528, 0.0014, 0.6982], ["Zr", 0.5798, 0.1064, 0.8627], ["O", 0.1747, 0.3286, 0.9609], ["O", 0.5228, 0.3632, 0.7248], ["O", 0.9679, 0.0005, 0.849], ["Zr", 0.6613, 0.4789, 0.9337], ["O", 0.6916, 0.651, 0.9092], ["O", 0.0394, 0.2585, 0.7866], ["Zr", 0.665, 0.5601, 0.7068], ["O", 0.9622, 0.7919, 0.9012], ["Zr", 0.8523, 0.8395, 0.9315], ["O", 0.0027, 0.9993, 0.9598], ["O", 0.7943, 0.5041, 0.7277], ["O", 0.2263, 0.3242, 0.7282], ["O", 0.8303, 0.5896, 0.8515], ["O", 0.8044, 0.7561, 0.7289], ["Zr", 0.1104, 0.9706, 0.8764], ["O", 0.9955, 0.5073, 0.6729], ["O", 0.5046, 0.409, 0.7971], ["Zr", 0.3775, 0.3215, 0.7577], ["O", 0.44, 0.9209, 0.8422], ["O", 0.3325, 0.6375, 0.959], ["O", 0.6349, 0.7657, 0.778], ["O", 0.1379, 0.606, 0.7801], ["O", 0.3499, 0.1779, 0.6723], ["O", 0.5018, 0.0275, 0.6742], ["Zr", 0.2276, 0.499, 0.929], ["O", 0.7331, 0.9082, 0.899], ["O", 0.1309, 0.8104, 0.6728], ["Zr", 0.4802, 0.1814, 0.7023], ["O", 0.8961, 0.3868, 0.7773], ["O", 0.2274, 0.1695, 0.7842], ["O", 0.7312, 0.1572, 0.899], ["O", 0.2142, 0.8514, 0.8931], ["O", 0.2775, 0.3515, 0.9073], ["O", 0.2369, 0.1313, 0.8487], ["Zr", 0.4506, 0.7042, 0.7531], ["O", 0.3367, 0.1185, 0.7375], ["Zr", 0.4128, 0.5131, 0.8185], ["Zr", 0.1713, 0.1757, 0.9363], ["Zr", 0.8926, 0.7671, 0.8209], ["O", 0.4131, 0.7778, 0.7921], ["Zr", 0.3832, 0.2984, 0.8761], ["O", 0.7974, 0.1482, 0.9572], ["O", 0.5367, 0.4975, 0.8551], ["O", 0.7483, 0.0314, 0.7865], ["O", 0.841, 0.1841, 0.6746], ["O", 0.0442, 0.772, 0.7884], ["O", 0.3091, 0.1341, 0.9599], ["O", 0.1861, 0.839, 0.9584], ["Zr", 0.3328, 0.7571, 0.8773], ["O", 0.7139, 0.0458, 0.8445], ["O", 0.5021, 0.5798, 0.7269], ["O", 0.5203, 0.8705, 0.7291], ["Zr", 0.981, 0.8431, 0.6994], ["Zr", 0.1504, 0.6623, 0.6983], ["O", 0.5218, 0.4775, 0.9603], ["Zr", 0.8212, 0.9185, 0.7576], ["Zr", 0.6031, 0.7002, 0.8777], ["Zr", 0.8399, 0.3581, 0.7049], ["O", 0.8581, 0.4905, 0.9071], ["O", 0.0202, 0.5242, 0.7287], ["Zr", 0.1683, 0.9763, 0.7644], ["O", 0.4544, 0.691, 0.8438], ["O", 0.6721, 0.3551, 0.6757], ["Zr", 0.0301, 0.1678, 0.7039], ["O", 0.5032, 0.5123, 0.672], ["O", 0.4769, 0.9572, 0.9015], ["O", 0.6559, 0.8626, 0.6714], ["O", 0.2623, 0.3624, 0.8386], ["O", 0.3231, 0.4849, 0.7768], ["O", 0.0117, 0.0521, 0.9051], ["O", 0.7889, 0.58, 0.7953], ["Zr", 0.3236, 0.976, 0.9328], ["O", 0.268, 0.5918, 0.7267], ["O", 0.0013, 0.0062, 0.6725], ["Zr", 0.3328, 0.4887, 0.6951], ["Zr", 0.8939, 0.1184, 0.8791], ["O", 0.7152, 0.3515, 0.9585], ["Zr", 0.2317, 0.7768, 0.8078], ["Zr", 0.6662, 0.4288, 0.8292], ["O", 0.172, 0.6658, 0.8473], ["Zr", 0.1058, 0.165, 0.8207], ["O", 0.6652, 0.1864, 0.7194], ["O", 0.2733, 0.1045, 0.905], ["O", 0.0008, 0.2903, 0.9072], ["O", 0.7353, 0.289, 0.8308], ["O", 0.9663, 0.9498, 0.7899], ["O", 0.0397, 0.0112, 0.7306], ["Zr", 0.9381, 0.5867, 0.7643], ["O", 0.3054, 0.9616, 0.7891], ["O", 0.166, 0.3258, 0.6722], ["O", 0.5341, 0.3357, 0.9056], ["O", 0.9768, 0.2372, 0.8417], ["Zr", 0.0098, 0.6504, 0.8818], ["O", 0.4933, 0.9962, 0.9591], ["O", 0.511, 0.2377, 0.8516], ["Zr", 0.8724, 0.3403, 0.9304], ["O", 0.7133, 0.78, 0.8362], ["O", 0.9764, 0.2945, 0.7244], ["O", 0.0898, 0.7872, 0.7297]]}, "definitions": "The barrier for holes is the channel's valence edge less the insulator's, and that for electrons is the insulator's conduction edge less the channel's. By our own rule, the glass's valence edge passes over one filled level for every 20 anions, which in oxides usually puts it 0.2 to 0.7 eV under the highest, and with nitrogen can put it further. Its conduction edge passes over up to as many empty levels that are spread over fewer than ten atoms.", "run_times": ["r²SCAN and HSE06 on the channel's crystal (4 atoms): 11 s on 16 vCPUs (Intel Xeon).", "melt, quench and vibrations of the glass with PET-MAD, 6 runs (99 atoms): 888 to 1,535 s each on 4 vCPUs (AMD EPYC, Intel Xeon).", "r²SCAN relaxation of the glass in the DFT code, 6 runs (99 atoms): 70 to 394 s each on 16 vCPUs (AMD EPYC, Intel Xeon).", "levels of the glass in the DFT code, once with HSE06 and twice with dielectric-dependent PBE0, 6 runs (99 atoms): 195 to 486 s each on 16 vCPUs (AMD EPYC, Intel Xeon).", "melt and quench of the insulator on the channel with PET-MAD, 10 runs (282 atoms): 648 to 3,246 s each on 16 vCPUs (AMD EPYC, Intel Xeon).", "r²SCAN relaxation of the stack in the DFT code, 10 runs (372 atoms): 278 to 646 s each on 16 vCPUs (AMD EPYC, Intel Xeon)."]}